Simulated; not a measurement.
{"formula": "K3P", "space_group": "P6_3/mmc", "property": "band gap under pressure", "method": {"name": "r²SCAN+rVV10, from cells of slightly less and more volume with the shape and atoms relaxed, at 0 K", "program": "dft", "known_error": "In our tests of r²SCAN on nine mostly stiff crystals without moments, the gap's dE/d ln V was on average 1.0 eV from the measured one and its dE/dP 7 meV per GPa, though a soft crystal's error per GPa can be many times that."}, "caution": "The crystal's structure or ground state is in some doubt; see the notes after the results.", "structure": {"cell": {"a": 5.636, "c": 9.96}, "sites": [["K", "2b", 0, 0, 0.25], ["K", "4f", "1/3", "2/3", 0.5814], ["P", "2c", "1/3", "2/3", 0.25]], "relaxed_in": "r²SCAN+rVV10", "starting_structure": "a calculated one from the Materials Project"}, "values": {"gap_slope_with_pressure_meV_per_GPa": 87.3, "gap_slope_with_log_volume_eV": -1.46, "least_direct_gap_slope_with_log_volume_eV": -1.85, "hydrostatic_bulk_modulus_GPa": 16.7}, "ground_state": {"method": "r²SCAN+rVV10", "program": "dft", "energy_above_hull_meV_per_atom": 0, "band_gap_eV": 0.59, "magnetic_order": "none"}, "notes_on_the_results": {"notes": ["With 2% less and more volume (steps of 0.02 in ln V), and the shape and atoms relaxed, the pressure changes by +0.35 and −0.32 GPa, which is a bulk modulus of 16.7 GPa. Each 1% of volume changes a by 0.32% and c by 0.36%.", "The r²SCAN+rVV10 gap changes by +29 meV when squeezed and by −29 meV when stretched, so dE/d ln V is −1.46 eV and dE/dP is 87.3 meV per GPa.", "The least direct gap changes by +37 meV when squeezed and by −37 meV when stretched, so its dE/d ln V is −1.85 eV and its dE/dP is 110.6 meV per GPa.", "The remaining notes are on the crystal's structure and ground state.", "At its size, the gap in r²SCAN+rVV10 is typically 20 to 40% too narrow, by our tests, and can be under half the real one."]}, "run_times": {"this_property": ["r²SCAN+rVV10 relaxation in a fixed cell, 5 runs (8 atoms, 196 k-points): from 4 s (1 step) to 8 s (3 steps) on 16 vCPUs (AMD EPYC), summing to 30 s.", "r²SCAN+rVV10 single point with band energies, 3 runs (8 atoms, bands at 35 k-points): from 10 s (144 k-points) to 10 s (108 k-points) on 4 vCPUs (AMD EPYC), summing to 30 s.", "Together these used 10 vCPU-minutes."]}}